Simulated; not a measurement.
{"formula": "Sr2Ti2O5", "space_group": "Pbam", "property": "orbital make-up of the electronic states", "method": {"name": "r²SCAN+U (U = 1.4 eV on Ti), with Löwdin's projections of the states", "program": "our DFT code", "known_error": "In our tests on eleven compounds of Cr to Ni, VASP's U, which acts on other orbitals than our DFT code's, gave the d states 1 to 9 points more of the valence edge, in one made the lowest empty state another band's, and moved the d states' centre up by up to 0.4 eV and the anion's p down by up to 0.6 in the five where those were compared, while another choice of orbitals often changes a share by 10 to 60% of itself."}, "notes": ["Our DFT code projects the states on free atoms' orbitals, made orthogonal by Löwdin's method, and our own script averages over energy, so counts and shares are approximate.", "A shell's centre is the mean energy of the middle 80% of its filled states, over all its element's atoms, and its marks are the means around their 10% and 90% points. Its count includes its share of the bonds, so a formally empty shell has one too.", "What a shell has below the lowest energy that is counted, as in the 2s bands of N, O and F, is left out, so its count can be short.", "Energies are from the Fermi level, and states are counted down to −12 eV. A shell may have gaps between its marks, so its centre is a mean and needn't be a level. Weight in a distant band can pull a mark far out, and the centre too.", "The U lowers the filled states of the shell that it acts on and raises the empty ones, so these figures depend on its size.", "Densities of states are of both spins, and are converged to about 5%, except beside narrow peaks and in dips. Those at the Fermi level are averaged over about 0.1 eV, so beside a steep edge they take in its tail.", "The rest of the states lies in shells that aren't named, such as most elements' outer s, or in no orbital, as between the atoms. Most metals' empty p shells aren't projected on, so their neighbours' counts and shares take in part of that weight.", "The empty d shell of Sr is projected on for the shares, and not for the counts.", "The d shell of Sr is wide enough to take in part of the neighbours' states, so its weight at the Fermi level can be too high.", "The remaining notes are on the crystal's structure and ground state.", "r²SCAN+U can choose the wrong magnetic order, or give one to a crystal that really has none.", "A U can give moments to a compound with one d electron that really has none, as it does the metal SrVO₃, and VO₂, whose ions really pair."], "caution": "The crystal's structure or ground state is in some doubt; see the notes after the results.", "values": {"filled_shells": {"Ti 3d": {"electrons_per_atom": 2.2, "centre_eV": -4.64, "lower_mark_eV": -6.9, "upper_mark_eV": -0.6}, "O 2p": {"electrons_per_atom": 5.1, "centre_eV": -5.42, "lower_mark_eV": -6.8, "upper_mark_eV": -4.0}}, "states_at_the_fermi_level_per_eV_per_atom": 0.011, "mean_states_per_eV_per_atom_in_ranges_from_the_fermi_level": {"−1.5 to 0 eV": 0.15, "−0.3 to 0 eV": 0.04, "0 to 0.3 eV": 0.12, "0 to 1.5 eV": 0.44}, "shares_at_the_fermi_level_percent": {"Ti 3d": 75, "O 2p": 16, "Sr 4d": 6, "the rest": 3}, "states_at_the_fermi_level_per_eV_per_atom_of_its_element": {"Sr 4d": 0.003, "Ti 3d": 0.036, "O 2p": 0.003}}, "structure": {"cell": {"a": 5.559, "b": 11.06, "c": 3.873}, "sites": [["Sr", "4g", 0.2227, 0.1302, 0], ["Ti", "4h", 0.2352, 0.377, 0.5], ["O", "2b", 0, 0, 0.5], ["O", "4g", 0.202, 0.3939, 0], ["O", "4h", 0.0411, 0.742, 0.5]], "relaxed_in": "r²SCAN+U (U = 1.4 eV on Ti)", "starting_structure": "a calculated one from the Open Quantum Materials Database"}, "ground_state": {"method": "r²SCAN+U", "program": "our DFT code", "energy_above_hull_meV_per_atom": 71, "magnetic_order": "antiferromagnetic"}, "notes_on_the_results": {"notes": ["Within 1.5 eV of the Fermi level the density of states, per eV and atom and averaged over about 0.1 eV, is highest (0.83) at the upper end of that range. Unaveraged, it is under 0.002, as in a gap or a very light band, from about −3.42 to −1.37 eV.", "The remaining notes are on the crystal's structure and ground state.", "Another structure of this formula, one from the Materials Project in space group Cm, lies 8 meV per atom below the crystal.", "The lowest calculated mixture of competing phases rests on the fitted energy of Ti, with which that metal's compounds are usually off by 0.1 eV for each of its atoms, and seldom by over 0.3. Alloys and other metal-rich compounds of Ti are left out in r²SCAN+U, and one of them might lower the mixture.", "The electrons with a U may settle in several states, and this is the lowest that a search found in this cell.", "The crystal comes out as a metal with its U, which suits insulators: a U favours moments, and an order of charges or orbitals that would open a gap can be missed."]}, "run_times": {"this_property": ["Our DFT code, r²SCAN+U single point with density of states, 2 runs (36 atoms, 72 k-points, 648-point k-mesh for the density of states, spin-polarised): 2.7 to 3.2 min each on 16 vCPUs.", "Of these, the runs added for the analysis of the shells (methods run: r²SCAN+U) used 43 vCPU-minutes.", "Of these, the runs added for the analysis of the Fermi level (methods run: r²SCAN+U) used 52 vCPU-minutes.", "A calculation may also rest on runs that weren't added for it."]}}